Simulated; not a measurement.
{"formula": "La2Pd9Sn4", "space_group": "P-3m1", "property": "orbital make-up of the electronic states", "method": {"name": "r²SCAN, with Löwdin's projections of the states", "program": "our DFT code", "known_error": "In our tests on 61 crystals, our DFT code and VASP agreed within 0.05 eV on a centre and 1 point on a share nine times in ten, but another choice of orbitals often changes a share by 10 to 60% of itself, and typically moves a centre by 0.1 eV, or by 0.3 for an early metal's d and 0.7 for a metal's p."}, "notes": ["Our DFT code projects the states on free atoms' orbitals, made orthogonal by Löwdin's method, and our own script averages over energy, so counts and shares are approximate.", "A shell's centre is the mean energy of the middle 80% of its filled states, over all its element's atoms, and its marks are the means around their 10% and 90% points. Its count includes its share of the bonds, so a formally empty shell has one too.", "Energies are from the Fermi level, and states are counted down to −12 eV, or −17 for La 5d, Sn 5s and Sn 5p. A shell may have gaps between its marks, so its centre is a mean and needn't be a level. Weight in a distant band can pull a mark far out, and the centre too.", "Densities of states are of both spins, and are converged to about 5%, except beside narrow peaks and in dips. Those at the Fermi level are averaged over about 0.1 eV, so beside a steep edge they take in its tail.", "The rest of the states lies in shells that aren't named, such as most elements' outer s, or in no orbital, as between the atoms. Most metals' empty p shells aren't projected on, so their neighbours' counts and shares take in part of that weight.", "The d shell of La is wide enough to take in part of the neighbours' states, so its weight in the filled states and at the Fermi level can be too high.", "The f shell of La is empty in the free atom, so its count is mixed in from other states, and its weight in the filled states and at the Fermi level depends much on the projection.", "These states are calculated without spin–orbit coupling, which would split Sn 5p."], "values": {"filled_shells": {"La 5d": {"electrons_per_atom": 2.0, "centre_eV": -2.58, "lower_mark_eV": -6.0, "upper_mark_eV": -0.3}, "La 4f": {"electrons_per_atom": 0.2, "centre_eV": -2.43, "lower_mark_eV": -4.3, "upper_mark_eV": -0.3}, "Pd 4d": {"electrons_per_atom": 9.3, "centre_eV": -3.13, "lower_mark_eV": -4.6, "upper_mark_eV": -1.6}, "Sn 5s": {"electrons_per_atom": 1.4, "centre_eV": -7.96, "lower_mark_eV": -9.1, "upper_mark_eV": -2.2}, "Sn 5p": {"electrons_per_atom": 2.7, "centre_eV": -3.32, "lower_mark_eV": -5.3, "upper_mark_eV": -0.5}}, "states_at_the_fermi_level_per_eV_per_atom": 0.51, "mean_states_per_eV_per_atom_in_ranges_from_the_fermi_level": {"−1.5 to 0 eV": 0.5, "−0.3 to 0 eV": 0.58, "0 to 0.3 eV": 0.54, "0 to 1.5 eV": 0.54}, "shares_at_the_fermi_level_percent": {"Pd 4d": 33, "Sn 5p": 29, "La 5d": 19, "Sn 5s": 3, "La 4f": 2, "the rest": 14}, "states_at_the_fermi_level_per_eV_per_atom_of_its_element": {"La 5d": 0.73, "La 4f": 0.064, "Pd 4d": 0.28, "Sn 5s": 0.056, "Sn 5p": 0.55}}, "structure": {"cell": {"a": 4.541, "c": 16.794}, "sites": [["La", "2d", "1/3", "2/3", 0.2529], ["Pd", "1a", 0, 0, 0], ["Pd", "2c", 0, 0, 0.1624], ["Pd", "2c", 0, 0, 0.3564], ["Pd", "2d", "1/3", "2/3", 0.0611], ["Pd", "2d", "1/3", "2/3", 0.4453], ["Sn", "2d", "1/3", "2/3", 0.6023], ["Sn", "2d", "1/3", "2/3", 0.8967]], "relaxed_in": "r²SCAN", "starting_structure": "a calculated one from the Alexandria database"}, "ground_state": {"method": "r²SCAN", "program": "our DFT code", "energy_above_hull_meV_per_atom": 98, "magnetic_order": "none"}, "notes_on_the_results": {"notes": ["Within 1.5 eV of the Fermi level the density of states, per eV and atom and averaged over about 0.1 eV, is highest (0.71) at the lower end of that range. Within 1.5 eV of the Fermi level it is lowest (0.34) at the upper end of that range."]}, "run_times": {"this_property": ["Our DFT code, r²SCAN single point with density of states (15 atoms, 243 k-points, 1,156-point k-mesh for the density of states): 63 s on 16 vCPUs (Intel Xeon)."]}}